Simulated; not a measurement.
{"formula": "KBaMnO4", "space_group": "Pnma", "property": "infrared spectrum", "method": {"name": "r²SCAN+U (U = 1.7 eV on Mn), from the harmonic vibrations at Γ and the Born charges, with those charges from Berry phases, and with the electronic permittivity in HSE06", "program": "dft", "known_error": "In our tests of r²SCAN on 200 measured infrared and Raman lines of 41 crystals, half of the frequencies were within 1.6% and nine in ten within 7%, soft ones worst, but no intensity was compared with a measurement; none of those tests was on a magnet."}, "notes": ["In our tests HSE06's electronic permittivity was 5% below the measured one in MnO, and 7 to 25% below PBEsol+U's in four oxides.", "By symmetry, the optical modes are 13Ag + 8B1g + 13B2g + 8B3g, seen in Raman spectra alone; 12B1u + 7B2u + 12B3u, seen in infrared spectra alone; and 8Au, seen in neither.", "Only a few kinds of bond are examined in naming a mode's motion, so it may also stretch others.", "The lines are at their harmonic, transverse frequencies. Stability away from Γ wasn't calculated. Intensities are areas, averaged over directions and for a mole of the formula as it's written. A relative one has the largest as 100, and is null where symmetry forbids the line. Brackets give the direction of the field that is absorbed. Only the main shares of the kinetic energy are given.", "The remaining notes are on the crystal's structure and ground state.", "In our tests on oxides, the gap in r²SCAN with a U missed measured ones by 0.5 eV on average, and was about as often too wide as too narrow.", "r²SCAN+U can choose the wrong magnetic order, or give one to a crystal that really has none."], "caution": "The crystal's structure or ground state is in some doubt; see the notes after the results.", "values": {"infrared_active_lines": 31, "strongest_line_cm-1": 779, "its_intensity_km_per_mol": 1148, "total_intensity_km_per_mol": 3993, "highest_polar_longitudinal_frequency_cm-1": 874, "lines": [{"frequency_cm-1": 37, "symmetry": "Au", "relative_intensity": null, "raman_active": false, "kinetic_energy": "O 46%, Ba 38%"}, {"frequency_cm-1": 53, "symmetry": "Ag", "relative_intensity": null, "raman_active": true, "kinetic_energy": "Ba 46%, O 32%"}, {"frequency_cm-1": 55, "symmetry": "B1g", "relative_intensity": null, "raman_active": true, "kinetic_energy": "Ba 72%, O 16%"}, {"frequency_cm-1": 57, "symmetry": "B3g", "relative_intensity": null, "raman_active": true, "kinetic_energy": "Ba 77%, O 18%"}, {"frequency_cm-1": 70, "symmetry": "B2u (∥ b)", "relative_intensity": 8, "raman_active": false, "kinetic_energy": "O 77%, Ba 17%", "motion": "turns MnO₄ groups"}, {"frequency_cm-1": 73, "symmetry": "B1u (∥ c)", "relative_intensity": 1, "raman_active": false, "kinetic_energy": "K 56%, O 18%, Mn 18%"}, {"frequency_cm-1": 78, "symmetry": "Au", "relative_intensity": null, "raman_active": false, "kinetic_energy": "Ba 42%, O 30%"}, {"frequency_cm-1": 79, "symmetry": "B2g", "relative_intensity": null, "raman_active": true, "kinetic_energy": "K 59%, Ba 24%"}, {"frequency_cm-1": 80, "symmetry": "B3g", "relative_intensity": null, "raman_active": true, "kinetic_energy": "O 89%", "motion": "turns MnO₄ groups"}, {"frequency_cm-1": 81, "symmetry": "Ag", "relative_intensity": null, "raman_active": true, "kinetic_energy": "Ba 77%"}, {"frequency_cm-1": 86, "symmetry": "B3u (∥ a)", "relative_intensity": 0, "raman_active": false, "kinetic_energy": "K 79%, Ba 20%"}, {"frequency_cm-1": 94, "symmetry": "B1g", "relative_intensity": null, "raman_active": true, "kinetic_energy": "O 40%, K 33%"}, {"frequency_cm-1": 96, "symmetry": "Ag", "relative_intensity": null, "raman_active": true, "kinetic_energy": "K 84%"}, {"frequency_cm-1": 102, "symmetry": "B3u (∥ a)", "relative_intensity": 0, "raman_active": false, "kinetic_energy": "Ba 83%"}, {"frequency_cm-1": 107, "symmetry": "B2g", "relative_intensity": null, "raman_active": true, "kinetic_energy": "K 45%, Ba 39%"}, {"frequency_cm-1": 107, "symmetry": "B1u (∥ c)", "relative_intensity": 0, "raman_active": false, "kinetic_energy": "K 65%"}, {"frequency_cm-1": 108, "symmetry": "B2u (∥ b)", "relative_intensity": 1, "raman_active": false, "kinetic_energy": "O 57%, K 25%, Ba 18%"}, {"frequency_cm-1": 109, "symmetry": "B3g", "relative_intensity": null, "raman_active": true, "kinetic_energy": "K 38%, O 33%, Mn 23%"}, {"frequency_cm-1": 114, "symmetry": "Ag", "relative_intensity": null, "raman_active": true, "kinetic_energy": "K 77%"}, {"frequency_cm-1": 115, "symmetry": "B2g", "relative_intensity": null, "raman_active": true, "kinetic_energy": "Ba 53%, K 43%"}, {"frequency_cm-1": 121, "symmetry": "B3u (∥ a)", "relative_intensity": 0, "raman_active": false, "kinetic_energy": "K 68%, Ba 16%"}, {"frequency_cm-1": 121, "symmetry": "Au", "relative_intensity": null, "raman_active": false, "kinetic_energy": "O 45%, K 42%"}, {"frequency_cm-1": 122, "symmetry": "B1g", "relative_intensity": null, "raman_active": true, "kinetic_energy": "O 63%, K 36%", "motion": "turns MnO₄ groups"}, {"frequency_cm-1": 130, "symmetry": "B2u (∥ b)", "relative_intensity": 9, "raman_active": false, "kinetic_energy": "K 62%, O 33%"}, {"frequency_cm-1": 131, "symmetry": "Ag", "relative_intensity": null, "raman_active": true, "kinetic_energy": "O 38%, Ba 27%, Mn 26%", "motion": "shifts MnO₄ groups"}, {"frequency_cm-1": 131, "symmetry": "Au", "relative_intensity": null, "raman_active": false, "kinetic_energy": "O 58%, K 34%"}, {"frequency_cm-1": 132, "symmetry": "B1u (∥ c)", "relative_intensity": 12, "raman_active": false, "kinetic_energy": "K 43%, O 32%"}, {"frequency_cm-1": 135, "symmetry": "B2g", "relative_intensity": null, "raman_active": true, "kinetic_energy": "K 29%, O 29%, Mn 26%"}, {"frequency_cm-1": 140, "symmetry": "B3g", "relative_intensity": null, "raman_active": true, "kinetic_energy": "K 50%, O 33%, Mn 17%"}, {"frequency_cm-1": 147, "symmetry": "B1g", "relative_intensity": null, "raman_active": true, "kinetic_energy": "O 48%, K 28%, Mn 17%"}, {"frequency_cm-1": 148, "symmetry": "B1u (∥ c)", "relative_intensity": 6, "raman_active": false, "kinetic_energy": "Ba 62%, K 18%"}, {"frequency_cm-1": 150, "symmetry": "B3u (∥ a)", "relative_intensity": 16, "raman_active": false, "kinetic_energy": "O 35%, Mn 28%, Ba 21%", "motion": "shifts MnO₄ groups"}, {"frequency_cm-1": 152, "symmetry": "B2u (∥ b)", "relative_intensity": 9, "raman_active": false, "kinetic_energy": "O 74%, Ba 17%", "motion": "turns MnO₄ groups"}, {"frequency_cm-1": 155, "symmetry": "B1u (∥ c)", "relative_intensity": 3, "raman_active": false, "kinetic_energy": "O 65%, Ba 31%", "motion": "turns MnO₄ groups"}, {"frequency_cm-1": 157, "symmetry": "B2g", "relative_intensity": null, "raman_active": true, "kinetic_energy": "O 80%", "motion": "turns MnO₄ groups"}, {"frequency_cm-1": 158, "symmetry": "B2g", "relative_intensity": null, "raman_active": true, "kinetic_energy": "Ba 50%, Mn 18%, O 17%"}, {"frequency_cm-1": 159, "symmetry": "Ag", "relative_intensity": null, "raman_active": true, "kinetic_energy": "O 41%, Mn 27%, Ba 19%", "motion": "shifts MnO₄ groups"}, {"frequency_cm-1": 159, "symmetry": "Au", "relative_intensity": null, "raman_active": false, "kinetic_energy": "O 83%", "motion": "turns MnO₄ groups"}, {"frequency_cm-1": 161, "symmetry": "B3g", "relative_intensity": null, "raman_active": true, "kinetic_energy": "O 85%", "motion": "turns MnO₄ groups"}, {"frequency_cm-1": 165, "symmetry": "Ag", "relative_intensity": null, "raman_active": true, "kinetic_energy": "O 75%", "motion": "turns MnO₄ groups"}, {"frequency_cm-1": 168, "symmetry": "B1g", "relative_intensity": null, "raman_active": true, "kinetic_energy": "O 91%", "motion": "turns MnO₄ groups"}, {"frequency_cm-1": 169, "symmetry": "B1u (∥ c)", "relative_intensity": 3, "raman_active": false, "kinetic_energy": "O 50%, Ba 28%, Mn 19%"}, {"frequency_cm-1": 173, "symmetry": "B3u (∥ a)", "relative_intensity": 0, "raman_active": false, "kinetic_energy": "O 76%", "motion": "turns MnO₄ groups"}, {"frequency_cm-1": 179, "symmetry": "B2g", "relative_intensity": null, "raman_active": true, "kinetic_energy": "O 51%, Mn 33%", "motion": "shifts MnO₄ groups"}, {"frequency_cm-1": 181, "symmetry": "B3u (∥ a)", "relative_intensity": 4, "raman_active": false, "kinetic_energy": "O 53%, Mn 35%", "motion": "shifts MnO₄ groups"}, {"frequency_cm-1": 298, "symmetry": "Au", "relative_intensity": null, "raman_active": false, "kinetic_energy": "O 99%", "motion": "bends MnO₄ groups"}, {"frequency_cm-1": 303, "symmetry": "B2u (∥ b)", "relative_intensity": 0, "raman_active": false, "kinetic_energy": "O 100%", "motion": "bends MnO₄ groups"}, {"frequency_cm-1": 310, "symmetry": "B1g", "relative_intensity": null, "raman_active": true, "kinetic_energy": "O 99%", "motion": "bends MnO₄ groups"}, {"frequency_cm-1": 311, "symmetry": "Ag", "relative_intensity": null, "raman_active": true, "kinetic_energy": "O 98%", "motion": "bends MnO₄ groups"}, {"frequency_cm-1": 315, "symmetry": "B3u (∥ a)", "relative_intensity": 0, "raman_active": false, "kinetic_energy": "O 92%", "motion": "bends MnO₄ groups"}, {"frequency_cm-1": 319, "symmetry": "B1u (∥ c)", "relative_intensity": 1, "raman_active": false, "kinetic_energy": "O 81%, Mn 18%", "motion": "bends MnO₄ groups"}, {"frequency_cm-1": 320, "symmetry": "B3g", "relative_intensity": null, "raman_active": true, "kinetic_energy": "O 100%", "motion": "bends MnO₄ groups"}, {"frequency_cm-1": 326, "symmetry": "B2g", "relative_intensity": null, "raman_active": true, "kinetic_energy": "O 98%", "motion": "bends MnO₄ groups"}, {"frequency_cm-1": 326, "symmetry": "Au", "relative_intensity": null, "raman_active": false, "kinetic_energy": "O 67%, Mn 32%", "motion": "bends MnO₄ groups"}, {"frequency_cm-1": 328, "symmetry": "B2u (∥ b)", "relative_intensity": 4, "raman_active": false, "kinetic_energy": "O 65%, Mn 34%", "motion": "bends MnO₄ groups"}, {"frequency_cm-1": 335, "symmetry": "B3u (∥ a)", "relative_intensity": 5, "raman_active": false, "kinetic_energy": "O 83%, Mn 17%", "motion": "bends MnO₄ groups"}, {"frequency_cm-1": 337, "symmetry": "B1u (∥ c)", "relative_intensity": 3, "raman_active": false, "kinetic_energy": "O 73%, Mn 27%", "motion": "bends MnO₄ groups"}, {"frequency_cm-1": 339, "symmetry": "Ag", "relative_intensity": null, "raman_active": true, "kinetic_energy": "O 74%, Mn 25%", "motion": "bends MnO₄ groups"}, {"frequency_cm-1": 341, "symmetry": "B2g", "relative_intensity": null, "raman_active": true, "kinetic_energy": "O 75%, Mn 23%", "motion": "bends MnO₄ groups"}, {"frequency_cm-1": 342, "symmetry": "B3g", "relative_intensity": null, "raman_active": true, "kinetic_energy": "O 72%, Mn 28%", "motion": "bends MnO₄ groups"}, {"frequency_cm-1": 343, "symmetry": "B1g", "relative_intensity": null, "raman_active": true, "kinetic_energy": "O 72%, Mn 26%", "motion": "bends MnO₄ groups"}, {"frequency_cm-1": 351, "symmetry": "B3u (∥ a)", "relative_intensity": 7, "raman_active": false, "kinetic_energy": "O 77%, Mn 22%", "motion": "bends MnO₄ groups"}, {"frequency_cm-1": 363, "symmetry": "Ag", "relative_intensity": null, "raman_active": true, "kinetic_energy": "O 80%, Mn 19%", "motion": "bends MnO₄ groups"}, {"frequency_cm-1": 366, "symmetry": "B1u (∥ c)", "relative_intensity": 3, "raman_active": false, "kinetic_energy": "O 88%", "motion": "bends MnO₄ groups"}, {"frequency_cm-1": 372, "symmetry": "B2g", "relative_intensity": null, "raman_active": true, "kinetic_energy": "O 86%", "motion": "bends MnO₄ groups"}, {"frequency_cm-1": 761, "symmetry": "Ag", "relative_intensity": null, "raman_active": true, "kinetic_energy": "O 72%, Mn 28%", "motion": "stretches Mn–O antisymmetrically"}, {"frequency_cm-1": 770, "symmetry": "B1u (∥ c)", "relative_intensity": 69, "raman_active": false, "kinetic_energy": "O 74%, Mn 26%", "motion": "stretches Mn–O antisymmetrically"}, {"frequency_cm-1": 776, "symmetry": "B3u (∥ a)", "relative_intensity": 64, "raman_active": false, "kinetic_energy": "O 73%, Mn 27%", "motion": "stretches Mn–O antisymmetrically"}, {"frequency_cm-1": 777, "symmetry": "B2g", "relative_intensity": null, "raman_active": true, "kinetic_energy": "O 73%, Mn 27%", "motion": "stretches Mn–O antisymmetrically"}, {"frequency_cm-1": 779, "symmetry": "B2u (∥ b)", "relative_intensity": 100, "raman_active": false, "kinetic_energy": "O 71%, Mn 29%", "motion": "stretches Mn–O antisymmetrically"}, {"frequency_cm-1": 780, "symmetry": "B1g", "relative_intensity": null, "raman_active": true, "kinetic_energy": "O 71%, Mn 29%", "motion": "stretches Mn–O antisymmetrically"}, {"frequency_cm-1": 781, "symmetry": "Au", "relative_intensity": null, "raman_active": false, "kinetic_energy": "O 72%, Mn 28%", "motion": "stretches Mn–O antisymmetrically"}, {"frequency_cm-1": 782, "symmetry": "B3g", "relative_intensity": null, "raman_active": true, "kinetic_energy": "O 71%, Mn 29%", "motion": "stretches Mn–O antisymmetrically"}, {"frequency_cm-1": 791, "symmetry": "Ag", "relative_intensity": null, "raman_active": true, "kinetic_energy": "O 73%, Mn 27%", "motion": "stretches Mn–O antisymmetrically"}, {"frequency_cm-1": 801, "symmetry": "B1u (∥ c)", "relative_intensity": 11, "raman_active": false, "kinetic_energy": "O 73%, Mn 27%", "motion": "stretches Mn–O antisymmetrically"}, {"frequency_cm-1": 809, "symmetry": "B2g", "relative_intensity": null, "raman_active": true, "kinetic_energy": "O 84%, Mn 16%", "motion": "stretches Mn–O"}, {"frequency_cm-1": 818, "symmetry": "B3u (∥ a)", "relative_intensity": 0, "raman_active": false, "kinetic_energy": "O 97%", "motion": "stretches Mn–O"}, {"frequency_cm-1": 826, "symmetry": "B1u (∥ c)", "relative_intensity": 5, "raman_active": false, "kinetic_energy": "O 99%", "motion": "stretches Mn–O symmetrically"}, {"frequency_cm-1": 829, "symmetry": "Ag", "relative_intensity": null, "raman_active": true, "kinetic_energy": "O 98%", "motion": "stretches Mn–O symmetrically"}, {"frequency_cm-1": 837, "symmetry": "B2g", "relative_intensity": null, "raman_active": true, "kinetic_energy": "O 87%", "motion": "stretches Mn–O"}, {"frequency_cm-1": 858, "symmetry": "B3u (∥ a)", "relative_intensity": 0, "raman_active": false, "kinetic_energy": "O 78%, Mn 22%", "motion": "stretches Mn–O antisymmetrically"}]}, "structure": {"cell": {"a": 7.779, "b": 5.802, "c": 10.285}, "sites": [["K", "4c", 0.1584, 0.25, 0.0807], ["Ba", "4c", 0.4906, 0.25, 0.8072], ["Mn", "4c", 0.2327, 0.25, 0.4184], ["O", "4c", 0.0156, 0.25, 0.4189], ["O", "4c", 0.3047, 0.25, 0.5743], ["O", "8d", 0.197, 0.51, 0.8428]], "relaxed_in": "r²SCAN+U (U = 1.7 eV on Mn)", "starting_structure": "a calculated one from the Materials Project"}, "ground_state": {"method": "r²SCAN+U", "program": "dft", "energy_above_hull_meV_per_atom": 0, "magnetic_order": "ferromagnetic", "kind_of_order_is_decided_in_this_method": false}, "notes_on_the_results": {"notes": ["The Born charges, as means over directions and each element's atoms, are 1.21 for K, 2.95 for Ba, 3.22 for Mn and −1.84 for O. A line's dipole needn't follow from the mean Born charges, since their principal values run from −3.39 to −0.99 for O.", "The remaining notes are on the crystal's structure and ground state.", "The magnetic order is undecided, since the lowest states are too close to rank with confidence.", "The gap depends on the order: in r²SCAN+U and on the same k-points, another state, with opposed spins and no net moment, has a gap that is 0.11 eV wider."]}, "run_times": {"this_property": ["r²SCAN+U finite-difference Γ-point phonons with their ground state (28 atoms, 36 k-points, spin-polarised): 7.1 min on 16 vCPUs (AMD EPYC).", "r²SCAN+U single point with Berry-phase polarisation, 27 runs (28 atoms, 60 k-points, spin-polarised): 18 to 64 s each on 16 vCPUs (AMD EPYC), summing to 18 min.", "HSE06 single point (28 atoms, 12 k-points, spin-polarised): 5.0 min on 16 vCPUs (AMD EPYC).", "HSE06 DFPT permittivity and Born charges with their ground state (28 atoms, 12 k-points, further k-points of its own for the field's response, spin-polarised): 5.9 min on 32 vCPUs (AMD EPYC).", "Together these used 11 vCPU-hours."]}}